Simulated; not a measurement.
{"formula": "Ca5Sn2Sb6", "space_group": "Pbam", "property": "Mössbauer parameters", "of": {"nucleus": "121Sb"}, "method": {"name": "r²SCAN+rVV10", "program": "dft", "known_error": "In our tests its isomer shifts missed 16 measured ones by 0.5 mm/s on average, and its quadrupole couplings missed 83 measured ones of various elements, three of them Sb's, by 10% in the median."}, "notes": ["The parameters are for atoms at rest. Velocities are for the γ ray of 37.13 keV. The coupling is eQVzz, for the ground level's tabulated quadrupole moment Q of −543 mb (Stone, IAEA, INDC(NDS)-0833, 2021). A site's number counts its element's sites in the structure's order.", "The isomer shift is against InSb, from the density at the nucleus by a straight line that is fitted to the measured shifts of 16 sites. In our tests that line put InSb itself at +0.47 mm/s, and not at zero. How well it ranks similar crystals hasn't been tested.", "Spin–orbit coupling is left out, which can move the gradients at and beside Sn and Sb. In our tests it moved some heavy elements' by next to nothing, and Bi's in Bi₂Se₃ by over half.", "The remaining notes are on the crystal's structure and ground state.", "The ground state's band edges weren't searched for again with spin–orbit coupling, so its gap with that may be too wide. The ground state's two gaps alone don't show whether spin–orbit coupling has inverted the bands."], "caution": "The crystal's structure or ground state is in some doubt; see the notes after the results.", "structure": {"cell": {"a": 12.285, "b": 14.587, "c": 4.418}, "sites": [["Ca", "2a", 0, 0, 0], ["Ca", "4g", 0.1282, 0.2349, 0], ["Ca", "4g", 0.1301, 0.56, 0], ["Sn", "4h", 0.2228, 0.8921, 0.5], ["Sb", "4g", 0.1251, 0.7976, 0], ["Sb", "4h", 0.0488, 0.3725, 0.5], ["Sb", "4h", 0.1723, 0.0809, 0.5]], "relaxed_in": "r²SCAN+rVV10", "starting_structure": "a guess, made by putting other elements into another crystal's structure, and relaxing or resizing it with learned potentials"}, "values": {"sites": {"Sb1": {"isomer_shift_mm_per_s": -0.62, "quadrupole_coupling_mm_per_s": 17.6, "Vzz_1e21_V_per_m2": -40.1, "asymmetry": 0.39, "Vzz_axis": "at 88° to its shortest bond (to Sn)"}, "Sb2": {"isomer_shift_mm_per_s": 0.19, "quadrupole_coupling_mm_per_s": -14.99, "Vzz_1e21_V_per_m2": 34.2, "asymmetry": 0.08, "Vzz_axis": "towards a neighbouring Sn"}, "Sb3": {"isomer_shift_mm_per_s": 0.75, "quadrupole_coupling_mm_per_s": -14.15, "Vzz_1e21_V_per_m2": 32.3, "asymmetry": 0.11, "Vzz_axis": "towards a neighbouring Sn"}}, "mean_isomer_shift_mm_per_s": 0.11}, "ground_state": {"method": "r²SCAN+rVV10", "program": "dft", "energy_above_hull_meV_per_atom": 0, "magnetic_order": "none"}, "notes_on_the_results": {"notes": ["By Löwdin's projections, Sb1's valence shell holds 1.64 s and 3.66 p electrons, of which the p orbital along the axis of Vzz holds 1.53 electrons, and the two across it 1.06 each on average; Sb2's valence shell holds 1.63 s and 3.94 p electrons, of which the p orbital along the axis of Vzz holds 1.04 electrons, and the two across it 1.45 each on average; Sb3's valence shell holds 1.60 s and 4.04 p electrons, of which the p orbital along the axis of Vzz holds 1.08 electrons, and the two across it 1.48 each on average. These counts move charge from anions to cations, so they compare only between sites with like neighbours, and to about 0.03 electron. In our tests such counts followed large changes of a gradient, but not always those of about 10%. In a few test crystals an s electron was worth about −19 mm/s of shift, and a p electron +1.", "The remaining notes are on the crystal's structure and ground state.", "In r²SCAN+rVV10, a gap as narrow as this crystal's is often half the real one, or less."]}, "run_times": {"this_property": ["r²SCAN+rVV10 single point with electric field gradients (26 atoms, 60 k-points): 33 s on 16 vCPUs (Intel Xeon).", "r²SCAN+rVV10 single point (26 atoms, 60 k-points): 49 s on 16 vCPUs (Intel Xeon).", "Together these used 22 vCPU-minutes."]}}